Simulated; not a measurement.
{"formula": "ScHfBi", "space_group": "I4/mmm", "property": "Bader charges", "method": {"name": "r²SCAN, with Bader's analysis of the density", "program": "our DFT code", "known_error": "In our tests on over 100 crystals, our DFT code's and VASP's mean charges of an element differed by 0.01 e in the median, and by about 0.3 e at most, in perchlorates, where our DFT code's match a calculation with all the electrons."}, "notes": ["A Bader charge is not an oxidation state: in a salt it's usually smaller, and in an alloy it also counts how the atoms share the space.", "Our own script averages the atoms' charges, and gives any maximum of the density on a bond between two like atoms of a non-metal or metalloid to those atoms.", "Electrons between the atoms, as in an electride, count as an atom's unless the density has a maximum there.", "The values leave out spin–orbit coupling."], "structure": {"cell": {"a": 4.219, "c": 16.093}, "sites": [["Sc", "4e", 0, 0, 0.1703], ["Hf", "4c", 0, 0.5, 0], ["Bi", "4e", 0, 0, 0.3576]], "relaxed_in": "r²SCAN", "starting_structure": "a calculated one from the Alexandria database"}, "values": {"mean_charges_e": {"Sc": 1.39, "Hf": 0.41, "Bi": -1.8}, "mean_basin_volumes_Å3": {"Sc": 13.5, "Hf": 20.8, "Bi": 37.3}}, "ground_state": {"method": "r²SCAN", "program": "our DFT code", "energy_above_hull_meV_per_atom": 107, "magnetic_order": "none"}, "run_times": {"this_property": ["Our DFT code, r²SCAN single point with Bader charges (6 atoms, 576 k-points): 23 s on 4 vCPUs (Intel Xeon)."]}}